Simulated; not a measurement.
{"formula": "CrGe2", "space_group": "Pnma", "property": "relaxed structure and formation energy", "method": {"name": "r²SCAN", "program": "dft", "known_error": "On magnetic metals in our tests, it missed measured formation enthalpies by 0.08 eV per atom and volumes by 2% on average. Its competing phases and elements may have used one too. Put on one zero, their energies agreed within 0.13 meV per atom in nine of ten, but about one magnetic run in fifty ended in another state."}, "notes": ["A learned potential took the relaxation's first steps, and DFT finished it. No distortion of lower symmetry was looked for, except any that an order of spins or orbitals brings, so the crystal may be unstable against one.", "The hull is built from a list of measured and predicted phases of these elements, in the same method. Most of those were relaxed by a learned potential and then loosely by DFT, which in a few left the potential's cell as it was.", "In our tests the cohesive energies of 22 transition metals missed by 0.4 eV per atom on average, and a compound carries its elements' errors in proportion.", "The states at the Fermi level are averaged over about 0.1 eV.", "A label such as Ge1 counts that element's sites, in the structure's order.", "r²SCAN puts the magnetic metals Cr, Fe and Co too low in energy beside many of their compounds, so one that has been made can seem unstable, most of all where that element is among its competing phases. In our tests, the formation energies of CoSb, Co₂P, Zr₂Co, HfCo₂, FeGe, FeSi and Cr₃Si lay about 0.1 to 0.2 eV per atom above measured ones, but those of Pt's alloys with Cr or Fe (CrPt₃, FePt, FePt₃ and Fe₃Pt) lay about as far below.", "r²SCAN can give a metal moments that are too large, or that the real one lacks, and can choose the wrong order.", "r²SCAN's large moments on Cr made several metals' volumes over 5% too large in our tests."], "caution": "Some of these results are doubtful; see the notes after them.", "values": {"formation_energy_eV_per_atom": 0.127, "energy_above_hull_meV_per_atom": 133, "cohesive_energy_eV_per_atom": 3.62, "band_gap_eV": 0.0, "states_at_fermi_level_per_eV_per_atom": 0.32, "unenhanced_sommerfeld_coefficient_mJ_per_K2_per_mol_of_atoms": 0.76, "density_g_per_cm3": 7.04, "volume_Å3_per_atom": 15.51, "magnetic_order": "antiferromagnetic", "kind_of_order_is_decided_in_this_method": true, "net_moment_μB_per_formula_unit": 0.0, "dimensions_of_bonding": 3, "is_polar": false, "nearest_neighbours_Å": {"Cr–Ge": 2.52}, "neighbours": {"Cr": "9 Ge at 2.52 to 2.84 Å", "Ge1": "4 Cr (1 at 2.52, 2 at 2.61 and 1 at 2.65 Å) and 5 Ge (2 at 2.56, 2 at 2.69 and 1 at 3.06 Å)", "Ge2": "5 Cr (2 at 2.66, 2 at 2.67 and 1 at 2.84 Å) and 5 Ge (2 at 2.69, 2 at 2.99 and 1 at 3.06 Å)"}, "shortest_distances_of_other_pairs_Å": {"Cr–Cr": 3.39}, "lowest_mixture_of_other_formulas": [{"formula": "Cr5Ge3", "space_group": "I4/mcm", "share_of_atoms": 0.533, "formation_energy_eV_per_atom": -0.012, "structure_is_from": "the Materials Project"}, {"formula": "Ge", "share_of_atoms": 0.467}], "energy_above_that_mixture_meV_per_atom": 133}, "structure": {"cell": {"a": 6.263, "b": 3.538, "c": 8.399}, "sites": [["Cr", "4c", 0.2477, 0.25, 0.172], ["Ge", "4c", 0.3629, 0.25, 0.4591], ["Ge", "4c", 0.4359, 0.25, 0.8647]], "relaxed_in": "r²SCAN", "before_relaxation": {"source": "a guess, made by putting other elements into another crystal's structure, and relaxing or resizing it with learned potentials", "space_group": "Pnma", "cell": {"a": 6.18, "b": 3.356, "c": 8.21}, "sites": [["Cr", "4c", 0.2476, 0.25, 0.1687], ["Ge", "4c", 0.3616, 0.25, 0.4554], ["Ge", "4c", 0.4416, 0.25, 0.8578]]}}, "notes_on_the_results": {"notes": ["The formation energy is relative to antiferromagnetic bcc Cr and diamond Ge.", "Learned potentials relaxed some other structures of this formula and put them higher, and DFT didn't calculate them, so one may still be lower."]}, "run_times": {"relaxation_and_ground_state": ["The learned potential PET-OMat, first guess at the structure, which DFT may not use (12 atoms): 10 s on 4 vCPUs (AMD EPYC).", "r²SCAN single point, 18 runs (12 atoms): from 10 s (168 k-points, light settings) to 42 s (168 k-points, spin-polarised, light settings) on 4 vCPUs (AMD EPYC), summing to 7.2 min.", "r²SCAN single point, 15 runs (spin-polarised): from 10 s (12 atoms, 168 k-points, light settings) to 50 s (12 atoms, 490 k-points) on 16 vCPUs (AMD EPYC), summing to 6.2 min.", "r²SCAN relaxation, 5 runs (12 atoms): from 16 s (240 k-points, 7 steps) to 46 s (240 k-points, spin-polarised, 7 steps) on 16 vCPUs (AMD EPYC), summing to 2.5 min.", "r²SCAN single point with band energies (12 atoms, 490 k-points, bands at 224 k-points, spin-polarised): 59 s on 16 vCPUs (AMD EPYC).", "Together these used 3.1 vCPU-hours."]}}